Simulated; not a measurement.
{"formula": "C22H18O8", "space_group": "P-1", "property": "electric field gradients and quadrupole couplings", "method": {"name": "r²SCAN+rVV10", "program": "dft", "known_error": "In our tests on 74 crystals, 83 quadrupole couplings of various elements lay typically 10% from the measured ones, and within 25% four times in five, though small ones can be far off."}, "notes": ["The gradients are for atoms at rest. Vzz is the tensor's principal value of largest size. A coupling is the size of eQVzz/h, for the isotope's tabulated quadrupole moment Q (Stone, IAEA, INDC(NDS)-0833, 2021). A site's number counts its element's sites in the structure's order.", "Our tests had no ²H. Where water or a CH₃, NH₃ or NH₄ group turns, a measured coupling is an average, and can be far smaller.", "The remaining notes are on the crystal's structure and ground state.", "In a crystal of molecules, the gap in r²SCAN+rVV10 was typically 35 to 45% narrower than by G₀W₀ in our tests."], "values": {"sites": {"C1": {"Vzz_1e21_V_per_m2": 3.27, "asymmetry": 0.15}, "C2": {"Vzz_1e21_V_per_m2": 3.64, "asymmetry": 0.02}, "C3": {"Vzz_1e21_V_per_m2": 3.19, "asymmetry": 0.17}, "C4": {"Vzz_1e21_V_per_m2": 2.3, "asymmetry": 0.47}, "C5": {"Vzz_1e21_V_per_m2": 2.65, "asymmetry": 0.24}, "C6": {"Vzz_1e21_V_per_m2": 2.2, "asymmetry": 0.53}, "C7": {"Vzz_1e21_V_per_m2": 3.12, "asymmetry": 0.06}, "C8": {"Vzz_1e21_V_per_m2": 3.05, "asymmetry": 0.07}, "C9": {"Vzz_1e21_V_per_m2": 3.63, "asymmetry": 0.67}, "C10": {"Vzz_1e21_V_per_m2": 4.81, "asymmetry": 0.22}, "C11": {"Vzz_1e21_V_per_m2": 3.35, "asymmetry": 0.12}, "H1": {"Vzz_1e21_V_per_m2": 2.78, "asymmetry": 0.06, "isotope": "2H", "quadrupole_coupling_size_MHz": 0.192, "highest_NQR_line_MHz": 0.147}, "H2": {"Vzz_1e21_V_per_m2": 2.85, "asymmetry": 0.05, "isotope": "2H", "quadrupole_coupling_size_MHz": 0.197, "highest_NQR_line_MHz": 0.15}, "H3": {"Vzz_1e21_V_per_m2": 2.85, "asymmetry": 0.06, "isotope": "2H", "quadrupole_coupling_size_MHz": 0.197, "highest_NQR_line_MHz": 0.151}, "H4": {"Vzz_1e21_V_per_m2": 3.43, "asymmetry": 0.14, "isotope": "2H", "quadrupole_coupling_size_MHz": 0.237, "highest_NQR_line_MHz": 0.186}, "H5": {"Vzz_1e21_V_per_m2": 2.83, "asymmetry": 0.06, "isotope": "2H", "quadrupole_coupling_size_MHz": 0.195, "highest_NQR_line_MHz": 0.149}, "H6": {"Vzz_1e21_V_per_m2": 2.9, "asymmetry": 0.05, "isotope": "2H", "quadrupole_coupling_size_MHz": 0.201, "highest_NQR_line_MHz": 0.153}, "H7": {"Vzz_1e21_V_per_m2": 3.83, "asymmetry": 0.12, "isotope": "2H", "quadrupole_coupling_size_MHz": 0.265, "highest_NQR_line_MHz": 0.206}, "H8": {"Vzz_1e21_V_per_m2": 2.89, "asymmetry": 0.05, "isotope": "2H", "quadrupole_coupling_size_MHz": 0.2, "highest_NQR_line_MHz": 0.152}, "H9": {"Vzz_1e21_V_per_m2": 1.71, "asymmetry": 0.2, "isotope": "2H", "quadrupole_coupling_size_MHz": 0.118, "highest_NQR_line_MHz": 0.094}, "O1": {"Vzz_1e21_V_per_m2": -14.1, "asymmetry": 0.23, "Vzz_axis": "at 89° to its shortest bond (to C)", "isotope": "17O", "quadrupole_coupling_size_MHz": 8.71, "highest_NQR_line_MHz": 2.58}, "O2": {"Vzz_1e21_V_per_m2": -13.6, "asymmetry": 0.77, "Vzz_axis": "at 85° to the line to its nearest atom, an H", "isotope": "17O", "quadrupole_coupling_size_MHz": 8.4, "highest_NQR_line_MHz": 2.31}, "O3": {"Vzz_1e21_V_per_m2": -17.8, "asymmetry": 0.15, "Vzz_axis": "at 90° to its shortest bond (to C)", "isotope": "17O", "quadrupole_coupling_size_MHz": 11.0, "highest_NQR_line_MHz": 3.29}, "O4": {"Vzz_1e21_V_per_m2": 12.0, "asymmetry": 0.12, "Vzz_axis": "at 48° to the line to its nearest atom, an H", "isotope": "17O", "quadrupole_coupling_size_MHz": 7.41, "highest_NQR_line_MHz": 2.22}}}, "structure": {"cell": {"a": 5.526, "b": 7.95, "c": 10.708, "alpha": 102.25, "beta": 104.45, "gamma": 96.95}, "sites": [["C", "2i", 0.0092, 0.147, 0.4499], ["C", "2i", 0.0589, 0.3305, 0.0923], ["C", "2i", 0.1051, 0.2106, 0.8752], ["C", "2i", 0.1103, 0.8612, 0.4508], ["C", "2i", 0.1185, 0.0092, 0.3995], ["C", "2i", 0.1322, 0.8991, 0.1594], ["C", "2i", 0.1788, 0.7766, 0.9423], ["C", "2i", 0.201, 0.3233, 1.0015], ["C", "2i", 0.2335, 0.7114, 0.4075], ["C", "2i", 0.2359, 0.0271, 0.2899], ["C", "2i", 0.2726, 0.8922, 0.067], ["H", "2i", 0.0155, 0.2622, 0.411], ["H", "2i", 0.1318, 0.4195, 0.1904], ["H", "2i", 0.2174, 0.2049, 0.805], ["H", "2i", 0.1864, 0.4908, 0.64], ["H", "2i", 0.2897, 0.7677, 0.8715], ["H", "2i", 0.3871, 0.4051, 0.0304], ["H", "2i", 0.449, 0.6158, 0.6781], ["H", "2i", 0.4563, 0.9773, 0.0962], ["H", "2i", 0.5112, 0.6424, 0.3433], ["O", "2i", 0.1535, 0.5624, 0.4121], ["O", "2i", 0.3643, 0.5108, 0.6934], ["O", "2i", 0.4057, 0.1524, 0.3095], ["O", "2i", 0.4311, 0.7521, 0.3663]], "relaxed_in": "r²SCAN+rVV10", "starting_structure": "a measured one from the Crystallography Open Database"}, "ground_state": {"method": "r²SCAN+rVV10", "program": "dft", "energy_above_hull_meV_per_atom": 192, "magnetic_order": "none"}, "notes_on_the_results": {"notes": ["By Löwdin's projections, O1's p orbital along the axis of Vzz holds 1.82 electrons, and the two across it 1.49 each on average; O2's p orbital along the axis of Vzz holds 1.92 electrons, and the two across it 1.57 each on average; O3's p orbital along the axis of Vzz holds 1.86 electrons, and the two across it 1.44 each on average. These counts move charge from anions to cations, so they compare only between sites with like neighbours, and to about 0.03 electron. In our tests such counts followed large changes of a gradient, but not always those of about 10%.", "The remaining notes are on the crystal's structure and ground state.", "Its volume ends 8% smaller than in the measured structure from which it began. The calculation leaves out thermal and zero-point expansion."]}, "run_times": {"this_property": ["r²SCAN+rVV10 single point with electric field gradients (48 atoms, 96 k-points): 22 s on 16 vCPUs (AMD EPYC).", "r²SCAN+rVV10 single point (48 atoms, 96 k-points): 32 s on 16 vCPUs (Intel Xeon).", "Together these used 14 vCPU-minutes."]}}